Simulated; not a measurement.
{"formula": "SrAg2GaSn", "space_group": "I4mm", "property": "orbital make-up of the electronic states", "method": {"name": "r²SCAN, with Löwdin's projections of the states", "program": "our DFT code", "known_error": "In our tests on 61 crystals, our DFT code and VASP agreed within 0.05 eV on a centre and 1 point on a share nine times in ten, but another choice of orbitals often changes a share by 10 to 60% of itself, and typically moves a centre by 0.1 eV, or by 0.3 for an early metal's d and 0.7 for a metal's p."}, "notes": ["Our DFT code projects the states on free atoms' orbitals, made orthogonal by Löwdin's method, and our own script averages over energy, so counts and shares are approximate.", "A shell's centre is the mean energy of the middle 80% of its filled states, over all its element's atoms, and its marks are the means around their 10% and 90% points. Its count includes its share of the bonds, so a formally empty shell has one too.", "Energies are from the Fermi level, and states are counted down to −12 eV, or −17 for Ga 4s, Ga 4p, Sn 5s and Sn 5p. A shell may have gaps between its marks, so its centre is a mean and needn't be a level. Weight in a distant band can pull a mark far out, and the centre too.", "Densities of states are of both spins, and are converged to about 5%, except beside narrow peaks and in dips. Those at the Fermi level are averaged over about 0.1 eV, so beside a steep edge they take in its tail.", "The rest of the states lies in shells that aren't named, such as most elements' outer s, or in no orbital, as between the atoms. Most metals' empty p shells aren't projected on, so their neighbours' counts and shares take in part of that weight.", "The empty d shell of Sr is projected on for the shares, and not for the counts.", "The d shell of Sr is wide enough to take in part of the neighbours' states, so its weight at the Fermi level can be too high.", "These states are calculated without spin–orbit coupling, which would split Sn 5p."], "values": {"filled_shells": {"Ag 4d": {"electrons_per_atom": 9.8, "centre_eV": -5.04, "lower_mark_eV": -5.8, "upper_mark_eV": -4.2}, "Ga 4s": {"electrons_per_atom": 1.4, "centre_eV": -6.31, "lower_mark_eV": -8.6, "upper_mark_eV": -1.6}, "Ga 4p": {"electrons_per_atom": 2.7, "centre_eV": -2.38, "lower_mark_eV": -6.0, "upper_mark_eV": -0.3}, "Sn 5s": {"electrons_per_atom": 1.5, "centre_eV": -7.44, "lower_mark_eV": -8.9, "upper_mark_eV": -2.4}, "Sn 5p": {"electrons_per_atom": 3.4, "centre_eV": -2.33, "lower_mark_eV": -5.7, "upper_mark_eV": -0.4}}, "states_at_the_fermi_level_per_eV_per_atom": 0.41, "mean_states_per_eV_per_atom_in_ranges_from_the_fermi_level": {"−1.5 to 0 eV": 0.46, "−0.3 to 0 eV": 0.48, "0 to 0.3 eV": 0.36, "0 to 1.5 eV": 0.31}, "shares_at_the_fermi_level_percent": {"Sn 5p": 28, "Ga 4p": 27, "Sr 4d": 24, "Ag 4d": 7, "Ga 4s": 3, "Sn 5s": 2, "the rest": 9}, "states_at_the_fermi_level_per_eV_per_atom_of_its_element": {"Sr 4d": 0.48, "Ag 4d": 0.072, "Ga 4s": 0.057, "Ga 4p": 0.56, "Sn 5s": 0.045, "Sn 5p": 0.58}}, "structure": {"cell": {"a": 4.664, "c": 10.873}, "sites": [["Sr", "2a", 0, 0, 0], ["Ag", "4b", 0, 0.5, 0.2417], ["Ga", "2a", 0, 0, 0.6274], ["Sn", "2a", 0, 0, 0.3814]], "relaxed_in": "r²SCAN", "starting_structure": "a calculated one from the Open Quantum Materials Database"}, "ground_state": {"method": "r²SCAN", "program": "our DFT code", "energy_above_hull_meV_per_atom": 30, "magnetic_order": "none"}, "notes_on_the_results": {"notes": ["Within 1.5 eV of the Fermi level the density of states, per eV and atom and averaged over about 0.1 eV, is highest (0.55) at −0.30 eV. It stays above half of that from −2.33 to +1.28 eV, which reaches beyond those 1.5 eV. Within 1.5 eV of the Fermi level it is lowest (0.22) at the upper end of that range."]}, "run_times": {"this_property": ["Our DFT code, r²SCAN single point with density of states, 2 runs (5 atoms, 8×8×8 k-mesh, 15×15×15 k-mesh for the density of states): 59 to 60 s each on 4 vCPUs (AMD EPYC).", "Of these, the runs added for the analysis of the shells (methods run: r²SCAN) used 4.0 vCPU-minutes.", "Of these, the runs added for the analysis of the Fermi level (methods run: r²SCAN) used 3.9 vCPU-minutes.", "A calculation may also rest on runs that weren't added for it."]}}